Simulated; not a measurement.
{"formula": "K2CO3", "space_group": "C2/c", "property": "large polarons", "method": {"name": "r²SCAN, by Fröhlich's model and Feynman's solution of it, from the band masses, the Born charges and the vibrations at Γ", "program": "dft", "known_error": "In our tests on six simple semiconductors and halides, the electrons' coupling lay within 20% of the value that follows from measurements in five (listed by Devreese, arXiv:cond-mat/0004497) and was half of it in CuCl (whose measured phonon we took from memory), and holes, edges of d or f bands and compounds of Pb, Bi or Po weren't tested."}, "notes": ["Masses are in electron masses, at the polar phonons' energy from each band edge, and α is the Fröhlich coupling. The model leaves out short-range forces, which can trap a carrier whatever its α.", "The remaining notes are on the crystal's structure and ground state.", "The gap in r²SCAN is typically 20 to 30% too narrow, by our tests."], "caution": "Some of these results are doubtful; see the notes after them.", "values": {"electron_frohlich_coupling": 4.5, "electron_polaron_binding_meV": 180, "electron_polaron_mass_m_e": 1.9, "hole_frohlich_coupling": 16.3, "hole_polaron_binding_meV": null, "hole_polaron_mass_m_e": null, "mean_longitudinal_polar_phonon_meV": 37}, "structure": {"cell": {"a": 5.592, "b": 10.033, "c": 6.752, "beta": 100.83}, "sites": [["K", "4a", 0, 0, 0], ["K", "4e", 0, 0.3344, 0.25], ["C", "4e", 0, 0.6681, 0.25], ["O", "4e", 0, 0.7969, 0.25], ["O", "8f", 0.1719, 0.3959, 0.6872]], "relaxed_in": "r²SCAN", "starting_structure": "a calculated one from the Materials Project"}, "ground_state": {"method": "r²SCAN", "program": "dft", "energy_above_hull_meV_per_atom": 0, "magnetic_order": "none"}, "notes_on_the_results": {"notes": ["ε∞ is 2.29 and ε₀ is 6.71, and 1/ε∞ − 1/ε₀, as a mean over directions, is 0.287. The longitudinal polar modes that screen most lie between 17 and 184 meV. One mean stands for them only roughly.", "Electrons, at Γ: the conductivity mass is 0.59, and α uses ⟨√m⟩² = 0.59. Summed over the polar modes, α is 4.50, and with a mean phonon of 37 meV the length √(ħ/2mω) is 13.1 Å. The polaron is bound by 180 meV, and its mass is 1.9.", "Holes, at Γ: the conductivity mass is 4.9, and α uses ⟨√m⟩² = 6.8, over 2 bands. Summed over the polar modes, α is 16.34, and with a mean phonon of 35 meV the length √(ħ/2mω) is 4.0 Å. The polaron is bound by 1100 meV, and its mass is 17000. With the band's anisotropy, the coupling is taken to add to the polaron's mass as α = 20.92 would in a round band. The bands' mixing, which is left out, would make the polaron heavier. By direction and band, the masses run from about 2.9 to 150 or more, so one mass stands for them only roughly. The polaron's binding and mass count as no value, since so strongly coupled a carrier may well trap itself and hop, which a large polaron's model doesn't describe."]}, "run_times": {"this_property": ["r²SCAN DFPT Γ-point phonons, permittivity and Born charges with their ground state (12 atoms, 48 k-points, further k-points of its own for the field's response): 20 s on 16 vCPUs (AMD EPYC).", "r²SCAN single point with band energies (12 atoms, 48 k-points, bands at 105 k-points): 6 s on 16 vCPUs (AMD EPYC).", "Together these used 6.9 vCPU-minutes."]}}